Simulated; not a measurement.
{"formula": "ScAgZnSn", "space_group": "Pmmm", "property": "Mössbauer parameters", "of": {"nucleus": "119Sn"}, "method": {"name": "r²SCAN", "program": "dft", "known_error": "In our tests its isomer shifts missed 27 measured ones by 0.12 mm/s on average, and its splittings were typically a quarter off, and too large for tin(II)."}, "notes": ["The parameters are for atoms at rest. Velocities are for the γ ray of 23.87 keV. The splitting has the sign of eQVzz, for the excited level's tabulated quadrupole moment Q of −132 mb (Stone, IAEA, INDC(NDS)-0833, 2021).", "The isomer shift is against CaSnO₃ or SnO₂, from the density at the nucleus by a straight line that is fitted to the measured shifts of 27 sites. How well it ranks similar crystals hasn't been tested.", "Spin–orbit coupling is left out, which can move the gradients at and beside Sn. In our tests it moved some heavy elements' by next to nothing, and Bi's in Bi₂Se₃ by over half.", "The remaining notes are on the crystal's structure and ground state.", "r²SCAN puts grey tin, the reference for Sn, about 0.1 eV per atom too far below white tin, the metal (against the real difference in Mehl et al., arXiv:2010.07168). So a metal's formation energy can be about 0.1 eV too high for each Sn atom, as our fit to measured intermetallics also finds, with a wide scatter. That changes its energy above the hull only where elemental Sn is a competing phase."], "values": {"sites": {"Sn": {"isomer_shift_mm_per_s": 1.96, "quadrupole_splitting_mm_per_s": -1.77, "Vzz_1e21_V_per_m2": 21.4, "asymmetry": 0.07, "Vzz_axis": "along c"}}}, "structure": {"cell": {"a": 4.213, "b": 4.157, "c": 4.38}, "sites": [["Sc", "1a", 0, 0, 0], ["Ag", "1g", 0, 0.5, 0.5], ["Zn", "1d", 0.5, 0, 0.5], ["Sn", "1f", 0.5, 0.5, 0]], "relaxed_in": "r²SCAN", "starting_structure": "a calculated one from the Alexandria database"}, "ground_state": {"method": "r²SCAN", "program": "dft", "energy_above_hull_meV_per_atom": 66, "magnetic_order": "none"}, "notes_on_the_results": {"notes": ["By Löwdin's projections, Sn's valence shell holds 1.56 s and 3.46 p electrons, of which the p orbital along the axis of Vzz holds 1.05 electrons, and the two across it 1.20 each on average. These counts move charge from anions to cations, so they compare only between sites with like neighbours, and to about 0.03 electron. In our tests an imbalance of under 0.2 electron followed the gradient poorly. In a few test crystals an s electron was worth about +3.6 mm/s of shift, and a p electron −0.4."]}, "run_times": {"this_property": ["r²SCAN single point with electric field gradients, 2 runs (4 atoms): 14 s (5,096 k-points) and 29 s (12,996 k-points) on 16 vCPUs (AMD EPYC).", "r²SCAN single point (4 atoms, 2,662 k-points): 37 s on 4 vCPUs (AMD EPYC).", "Together these used 14 vCPU-minutes."]}}